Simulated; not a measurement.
{"what": "The passage of one Au atom through graphene with a six-atom hole (one ring) whose 6 rim atoms are replaced by O.", "series": ["Metals through graphene with a six-atom hole (one ring) whose 6 rim atoms are replaced by O (the metal changes)", "Au through openings in graphene (the opening changes)"], "method": "Plane-wave PAW DFT in our DFT code, with a smooth cutoff about 540 eV, Gaussian smearing of 0.05 eV, a dipole correction and a search for lower electronic states at each minimum and top. Structures, and every value that names no other method, are from r²SCAN+rVV10 on a shifted 2×2 k-mesh, at its own lattice constant. The values of HSE06+rVV10, rev-vdW-DF2, RPBE are single points at those structures, and not their own minima or saddles. HSE06's rVV10 has our DFT code's own fitted damping. RPBE has no dispersion. Each value under energies includes the change that r²SCAN+rVV10 gave on a shifted 4×4 k-mesh. The periodic cell is neutral, with one guest, and the sheet free-standing, with no substrate, metal film or field. Energies are static, with no zero-point or thermal terms, and with collinear spin and no spin–orbit coupling.", "search": "The learned potential PET-MAD-S 1.6 proposed the structures: it dropped the atom on up to ten spots of each face (or of one, where they're alike) and put it at 16 random places in the sheet, all within 3.4 Å of the defect's middle, and relaxed 3 ways through, of which 1 had its minima relaxed in DFT. The minima and tops given here were then relaxed in r²SCAN+rVV10, with every atom free and the cell fixed, the tops by a climbing elastic band. The atom was also dropped into the widest channel in r²SCAN+rVV10 itself. The path is the lowest over all those hops, which may be joined through copies by symmetry. Hops that looked far lower than the highest weren't climbed. No path was tried on which the atom stays behind in place of one of the sheet's, so a lower route may exist.", "lab_check": "The barriers are unchecked, as we found no measured one for a metal's passage through a known opening. Against related measurements, mostly on supported sheets or bulk crystals, r²SCAN+rVV10 missed two of our marks. Taking a top under the free atom's energy plus 0.3 eV as passable, it gave 4 of 5 reported outcomes (3 of them inferred with DFT's help), but not the only one that was blocked, Au at bilayer silica. For K on graphene it gave a binding 46% (0.46 eV) stronger, and a height just over 7% lower, than those on graphite, against marks of 25% and 7%. It met our marks on 6 bond lengths in graphene's holes (1.2% off on average; 4 are EXAFS fits of N-doped carbon powders) and on adatoms' sites and magnetism (5 of 6 right, but not Co's site).", "known_errors": "The search can miss a lower path or minimum. A second one, with other random starts and twice the effort, moved 5 of 58 random cases' barriers by over 0.1 eV: one down by 0.4 eV (53%), and four up by 8 to 14%. Another learned potential led DFT to a barrier over 0.1 eV lower in 2 of 27 (by 4 to 5%), and to such a deeper minimum in 1 of 28 (by 7% of its binding). Cells about twice as large moved 10 barriers by 0.05 eV on average (1.5% of their mean, but 45% of the smallest), and their binding energies by up to 7%, though the cases that depend most on the k-mesh weren't among them. In 4 cases VASP, on the same structures, differed by up to 0.02 eV in the barrier (at most 8%) and up to 0.13 eV in the binding energy (29% of that one).", "definitions": "A minimum counts if the guest has pulled none of the sheet's atoms from its place and lies within 4.2 Å of the defect's axis, or else only where no other was found. A landing is the lowest such one that an atom dropped from that side relaxed into, which can lie within the sheet, or at which the proposed paths stopped at over 0.5 Å from the middle on that side, if the way from there has the same top. A barrier is the path's top over that landing, so it leaves out the energy to get away again afterwards. The binding energy is the free atom's and the empty sheet's, less that of the deepest minimum that counts, which needn't lie on the path. A height is over the sheet's middle plane, as that lies about the atom. The solid metal is fcc Au.", "doubts": ["Some of these results are doubtful; see the notes after them."], "empty_sheet": {"cell": "C60O6", "unstrained_lattice_constant_A": 2.455, "faces_are_alike": true, "widest_straight_channel_radius_to_the_nuclei_A": 2.83, "buckling_A": 0.0, "cell_moment_muB": {"r²SCAN+rVV10": 0.0, "HSE06+rVV10": 0.0, "rev-vdW-DF2": 0.0, "RPBE": 0.0}, "work_function_of_the_upper_face_eV": 4.06, "about": "This is the lowest form that was found from starts near the plain cut. One whose atoms have hopped to other sites could be lower.", "largest_move_as_the_opening_relaxed_A": 0.04}, "free_atom_moment_muB": {"r²SCAN+rVV10": 1.0, "HSE06+rVV10": 1.0, "rev-vdW-DF2": 1.0, "RPBE": 1.0}, "energies": {"barrier_from_above_eV": {"r²SCAN+rVV10": 0.53, "HSE06+rVV10": 0.43, "rev-vdW-DF2": 0.65, "RPBE": 0.84}, "binding_energy_eV": {"r²SCAN+rVV10": 0.66, "HSE06+rVV10": 0.37, "rev-vdW-DF2": 0.57, "RPBE": 0.0}, "top_over_the_free_atom_eV": {"r²SCAN+rVV10": -0.13, "HSE06+rVV10": 0.05, "rev-vdW-DF2": 0.08, "RPBE": 0.84}, "deepest_minimum_over_the_solid_metal_eV": {"r²SCAN+rVV10": 3.15}, "top_over_the_solid_metal_eV": {"r²SCAN+rVV10": 3.68}, "deepest_minimum_over_an_adatom_on_the_perfect_sheet_eV": {"r²SCAN+rVV10": -0.16, "HSE06+rVV10": -0.07, "rev-vdW-DF2": -0.19, "RPBE": -0.21}, "top_over_an_adatom_on_the_perfect_sheet_eV": {"r²SCAN+rVV10": 0.37, "HSE06+rVV10": 0.36, "rev-vdW-DF2": 0.45, "RPBE": 0.63}}, "agreement": {"barrier_from_above": "The 4 functionals span 0.41 eV (77% of r²SCAN+rVV10's value), and agree on the sign.", "binding_energy": "The 4 functionals span 0.66 eV (100% of r²SCAN+rVV10's value), and agree on the sign.", "top_over_the_free_atom": "The 4 functionals span 0.97 eV (746% of r²SCAN+rVV10's value), and differ in sign."}, "rates": {"about": "log₁₀ of the passages a second of an atom at the upper landing, by Arrhenius's law with an assumed, and not calculated, attempt frequency of 10¹³ per second. It leaves out getting away on the far side, and the atom's leaving by easier ways.", "at_100_C": {"r²SCAN+rVV10": 5.8, "HSE06+rVV10": 7.2, "rev-vdW-DF2": 4.2, "RPBE": 1.7, "spread_in_decades": 5.5}, "at_400_C": {"r²SCAN+rVV10": 9.0, "HSE06+rVV10": 9.8, "rev-vdW-DF2": 8.1, "RPBE": 6.7, "spread_in_decades": 3.1}}, "landing_from_above": {"height_A": 2.34, "nearest_neighbours_A": {"C": [2.19]}, "guest_hirshfeld_moment_muB": 0.54, "guest_bader_charge_e": -0.13, "largest_move_of_a_sheet_atom_A": 0.24, "cell_moment_muB": {"r²SCAN+rVV10": 1.0, "HSE06+rVV10": 1.0, "rev-vdW-DF2": 1.0, "RPBE": 1.0}, "work_function_of_the_upper_face_eV": 4.44}, "top_of_the_path": {"height_A": 0.0, "nearest_neighbours_A": {"O": [2.84, 2.84, 2.84, 2.84, 2.84, 2.84]}, "guest_hirshfeld_moment_muB": 0.74, "guest_bader_charge_e": 0.04, "largest_move_of_a_sheet_atom_A": 0.01, "cell_moment_muB": {"r²SCAN+rVV10": 1.0, "HSE06+rVV10": 1.0, "rev-vdW-DF2": 1.0, "RPBE": 1.0}, "work_function_of_the_upper_face_eV": 3.81, "energy_of_bending_the_sheet_alone_eV": 0.01}, "path": {"about": "From above to below, in r²SCAN+rVV10, without the finer mesh. Energies count from the landing from above, and the images' include the smearing's entropy.", "steps": [{"minimum_eV": 0.0, "height_A": 2.34, "nearest_neighbours_A": {"C": [2.19]}}, {"hop": "climbed", "top_eV": 0.41, "images_height_A": [2.34, 2.37, 2.67, 2.63, 2.49, 2.1, 1.81, 1.49], "images_eV": [0.0, 0.08, 0.34, 0.41, 0.4, 0.34, 0.3, 0.27], "images_cell_moment_muB": [1.0, 1.0, 1.0, 1.0, 1.0, 1.0, 1.0, 1.0]}, {"minimum_eV": 0.27, "height_A": 1.49, "nearest_neighbours_A": {"O": [3.19, 3.2, 3.2, 3.2, 3.2, 3.21]}}, {"hop": "climbed", "top_eV": 0.53, "images_height_A": [1.49, 0.72, 0.0, -0.52, -0.99, -1.49], "images_eV": [0.27, 0.39, 0.53, 0.44, 0.32, 0.27], "images_cell_moment_muB": [1.0, 1.0, 1.0, 1.0, 1.0, 1.0]}, {"minimum_eV": 0.27, "height_A": -1.49, "nearest_neighbours_A": {"O": [3.19, 3.19, 3.2, 3.2, 3.21, 3.21]}}, {"hop": "climbed", "top_eV": 0.41, "images_height_A": [-1.49, -1.77, -2.14, -2.63, -2.63, -2.63, -2.35, -2.34], "images_eV": [0.27, 0.29, 0.34, 0.41, 0.41, 0.31, 0.05, 0.0], "images_cell_moment_muB": [1.0, 1.0, 1.0, 1.0, 1.0, 1.0, 1.0, 1.0]}, {"minimum_eV": 0.0, "height_A": -2.34, "nearest_neighbours_A": {"C": [2.19]}}], "crosses_this_far_from_the_axis_A": 0.0}, "structures": {"about": "Cartesian positions in Å, from r²SCAN+rVV10, of the guest and of 24 of the sheet's atoms about its way.", "cell": [[14.728, 0.0, 0.0], [-7.364, 12.755, 0.0], [0.0, 0.0, 14.0]], "empty": ["C -1.21 3.51 0.00", "O 0.00 2.83 0.00", "C 2.43 -2.80 0.00", "C 3.66 -3.53 0.00", "O 2.45 -1.41 0.00", "O 2.45 1.41 0.00", "C 3.64 0.70 0.00", "C 1.21 3.51 0.00", "C 2.43 2.80 0.00", "C 3.64 -0.70 0.00", "C 4.89 -1.40 0.00", "C 4.89 1.40 0.00", "C 3.66 3.53 0.00", "C -3.64 0.70 0.00", "C -1.23 -4.93 0.00", "C -2.43 -2.80 0.00", "C -1.21 -3.51 0.00", "C -3.64 -0.70 0.00", "O -2.45 -1.41 0.00", "O -2.45 1.41 0.00", "C -2.43 2.80 0.00", "C 1.23 -4.93 0.00", "O 0.00 -2.83 0.00", "C 1.21 -3.51 0.00"], "landing_from_above": ["Au 3.56 -0.60 2.42", "C -1.21 3.51 -0.01", "O 0.00 2.83 -0.01", "C 2.43 -2.81 -0.01", "C 3.66 -3.53 0.01", "O 2.45 -1.42 -0.12", "O 2.46 1.42 0.00", "C 3.64 0.73 0.08", "C 1.21 3.51 0.00", "C 2.43 2.81 0.01", "C 3.62 -0.72 0.24", "C 4.90 -1.42 0.07", "C 4.88 1.41 0.04", "C 3.66 3.54 0.01", "C -3.64 0.70 -0.01", "C -1.23 -4.93 -0.02", "C -2.43 -2.80 -0.03", "C -1.21 -3.51 -0.03", "C -3.64 -0.71 -0.02", "O -2.45 -1.41 -0.03", "O -2.45 1.41 -0.01", "C -2.43 2.80 -0.01", "C 1.23 -4.93 -0.01", "O 0.00 -2.83 -0.04", "C 1.21 -3.51 -0.02"], "top_of_the_path": ["Au 0.00 0.00 0.00", "C -1.22 3.51 0.00", "O 0.00 2.84 0.00", "C 2.43 -2.81 0.00", "C 3.66 -3.53 0.00", "O 2.46 -1.42 0.00", "O 2.46 1.42 0.00", "C 3.65 0.70 0.00", "C 1.21 3.51 0.00", "C 2.43 2.81 0.00", "C 3.65 -0.70 0.00", "C 4.89 -1.40 0.00", "C 4.89 1.40 0.00", "C 3.66 3.53 0.00", "C -3.65 0.70 0.00", "C -1.23 -4.94 0.00", "C -2.43 -2.81 0.00", "C -1.22 -3.51 0.00", "C -3.65 -0.70 0.00", "O -2.46 -1.42 0.00", "O -2.46 1.42 0.00", "C -2.43 2.81 0.00", "C 1.23 -4.94 0.00", "O 0.00 -2.84 0.00", "C 1.22 -3.51 0.00"]}, "notes_on_the_results": {"doubts": ["The program couldn't confirm that the top is a first-order saddle."]}, "run_times": ["relaxation with r²SCAN+rVV10 in our DFT code (2 atoms): 4 s on 8 vCPUs (AMD EPYC).", "starting structures, relaxed by the learned potential PET-MAD-S 1.6 (66 atoms): 47 s on 4 vCPUs (AMD EPYC).", "r²SCAN+rVV10 relaxations in our DFT code, with searches for lower electronic states, 12 runs (66 to 67 atoms): 65 to 220 s each on 16 vCPUs (AMD EPYC).", "a search for resting places and paths, by the learned potential PET-MAD-S 1.6 (67 atoms): 368 s on 8 vCPUs (Intel Xeon).", "r²SCAN+rVV10 climbing elastic band in our DFT code, with a search for lower electronic states at its top, 3 runs (67 atoms): 551 to 1,579 s each on 16 vCPUs (AMD EPYC, Intel Xeon).", "single points in our DFT code, with searches for lower electronic states, by r²SCAN+rVV10, rev-vdW-DF2, RPBE, 4 runs (1 to 67 atoms): 37 to 351 s each on 16 vCPUs (AMD EPYC).", "HSE06+rVV10 single point in our DFT code, started from r²SCAN+rVV10's, with searches for lower electronic states, 4 runs (1 to 67 atoms): 15 to 41 s each on one H200.", "single points in our DFT code, with searches for lower electronic states, by r²SCAN+rVV10 (66 atoms): 73 s on 16 vCPUs (AMD EPYC).", "r²SCAN+rVV10 relaxation of the solid metal in our DFT code (1 atoms): 9 s on 8 vCPUs (AMD EPYC)."]}